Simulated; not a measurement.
{"material": "amorphous In₅₇Zn₄₃ oxide", "nominal_atomic_percent": {"In": 24.95, "O": 56.24, "Zn": 18.82}, "how_its_cells_were_made": "The learned potential PET-MAD-S 1.6 cooled 6 melts of about 99 atoms (starting temperature 2900 to 3500 K) at 64 to 230 K/ps, with its pressure corrected to DFT's, to 45% of their starting temperature, and then to 300 K in a few ps. VASP, in r²SCAN+rVV10 without spin, then relaxed each glass's atoms and volume at 0 K. Springs kept the hot anions from pairing. So fast a quench leaves more disorder than a real glass has, and the composition may really crystallise or unmix.", "cells": 6, "density": {"method": "The volume that VASP's r²SCAN+rVV10 gave after the learned potential's quench.", "known_error": "It was 4% from the measured density (root mean square) in 45 oxide glasses and dense films.", "g_per_cm3": 6.41}, "thermal_conductivity": {"method": "Calculated by the harmonic theory of Allen and Feldman, in r²SCAN+rVV10 without spin, by our plane-wave PAW DFT code. That relaxed each cell's atoms again at its volume, to 0.003 eV/Å, and found its force constants by perturbation theory, at 500 eV and Γ. They were interpolated to 4×4×4 wavevectors, with the long-ranged forces of the Born charges. A mode's diffusivity sums its couplings to the others by the heat flux, and we gave that sum's delta function a Gaussian's standard deviation of 0.92 to 1 meV, which is four spacings of the lower half of the modes. The modes have Bose–Einstein statistics, and the structure is frozen at every temperature. Anharmonicity, the long free paths of sound waves, any electrons' heat and a film's interfaces are left out.", "known_error": "It usually reads low, and it failed its check on films. For about 55 bulk oxide glasses at room temperature, it gave a median 0.8 of the measured value, and 0.65 to 1.1 for eight in ten. About a quarter of those were measured as diffusivities, which we multiplied by our own heat capacities. For 19 oxide and nitride films the median was 0.8 too, but that range was 0.5 to 1.6, and it predicted the changes between one laboratory's films no better than assuming none. In–Zn and In–Ga–Zn oxides read 0.45 to 0.75, and no oxide of Hf or Zr could be checked. Other temperatures are nearly unchecked, and the cold values can be much lower still, as Si₃N₄'s was at 100 K.", "numerical_tests": "In tests on three to fourteen oxide cells each, other k-points, a higher cutoff or HSE06 moved the value at 300 K by under 2%. Twice the atoms moved Al₂O₃'s by 2%, and SiO₂'s by −1 ± 8%. VASP's force constants, with our own sum, agreed within 3% in two cells.", "cautions": ["Some of these results are doubtful; see the notes after them."], "at_300_k_w_per_m_k": 0.789, "its_standard_error_over_the_cells": 0.02, "by_cell_at_300_k_w_per_m_k": {"1": 0.77, "2": 0.73, "3": 0.759, "4": 0.845, "5": 0.826, "6": 0.802}, "thermal_diffusivity_at_300_k_mm2_per_s": 0.306, "by_temperature_w_per_m_k": {"100 K": 0.459, "150 K": 0.594, "200 K": 0.685, "250 K": 0.747, "300 K": 0.789, "400 K": 0.838, "500 K": 0.864, "600 K": 0.88}, "notes_on_the_results": {"cautions": ["In cell 2, the Bragg reflections are near or over our limit for a glass, so there may be some crystalline order.", "In cell 1, some interpolated modes away from Γ are imaginary, and are left out."]}}, "minimum_thermal_conductivity": {"method": "Cahill and Pohl's formula, for comparison, with the speeds of sound from Voigt's averages of VASP's r²SCAN+rVV10 elastic constants. For those a learned potential proposed how the ions follow a strain.", "known_error": "For about 75 oxides and nitrides, the value at 300 K was a median 1.0 times the measured one, and 0.7 to 1.6 for eight in ten. Such cells' Young's moduli average about a fifth under the measured ones, so the speeds are probably a tenth low.", "longitudinal_and_transverse_speeds_km_per_s": [4.91, 2.4], "at_300_k_w_per_m_k": 0.88, "at_high_temperature_w_per_m_k": 0.98}, "thermodynamics": {"method": "Our harmonic sums over the same r²SCAN+rVV10 modes of our DFT code, at constant volume.", "known_error": "They weren't checked against measurements. They leave out anharmonicity, expansion, the glass transition and the configurational entropy.", "heat_capacity_j_per_g_k": {"100 K": 0.189, "150 K": 0.269, "200 K": 0.329, "250 K": 0.372, "300 K": 0.402, "400 K": 0.438, "500 K": 0.458, "600 K": 0.47}, "vibrational_entropy_at_300_k_j_per_k_and_mole_of_atoms": 23.2, "zero_point_energy_mev_per_atom": 58.3}, "vibrations": {"method": "Our sums over the same harmonic r²SCAN+rVV10 modes and Allen–Feldman diffusivities of our DFT code, with the cells pooled. A participation ratio is 1 where all atoms share a mode's energy equally.", "known_error": "They weren't checked against measurements. In four cells of various glasses, VASP's wavenumbers agreed within about 5 cm⁻¹ (root mean square). So small a cell describes the lowest band poorly, and overstates a localised mode's participation ratio.", "columns": ["per cent of the modes", "their mean diffusivity in mm²/s", "per cent of the conductivity at 300 K", "their mean participation ratio at Γ", "per cent of the infrared intensity at Γ, by the Born charges of every cell"], "by_wavenumber_per_cm": {"0 to 50": [2.1, 0.795, 6.9, 0.21, 0.3], "50 to 100": [10.8, 0.441, 19.1, 0.3, 1.2], "100 to 150": [13.6, 0.392, 21.0, 0.33, 2.3], "150 to 200": [9.9, 0.359, 13.7, 0.36, 3.6], "200 to 250": [8.5, 0.248, 7.8, 0.35, 5.3], "250 to 300": [6.1, 0.155, 3.4, 0.27, 8.1], "300 to 350": [6.7, 0.195, 4.3, 0.25, 15.1], "350 to 400": [7.3, 0.252, 5.7, 0.28, 21.3], "400 to 450": [7.0, 0.273, 5.6, 0.28, 17.6], "450 to 500": [7.1, 0.252, 4.8, 0.27, 9.7], "500 to 550": [6.8, 0.233, 3.9, 0.25, 6.1], "550 to 600": [6.2, 0.184, 2.6, 0.2, 5.0], "600 to 650": [5.0, 0.113, 1.1, 0.13, 2.7], "650 to 700": [2.4, 0.049, 0.2, 0.06, 1.3], "700 to 750": [0.4, 0.014, 0.0, 0.03, 0.3], "750 to 800": [0.1, 0.009, 0.0, 0.01, 0.1]}}, "dielectric_response": {"method": "Perturbation theory in r²SCAN+rVV10 by our DFT code, on a shifted 2×2×2 mesh, with the ions' part from the harmonic modes at Γ. One soft mode can dominate that part in a cell, so these are medians over every cell.", "known_error": "These weren't themselves checked against measurements. In 356 oxide cells both constants were a median 2% above those of a method in VASP, whose static constant erred by about 25% against measured oxides. That one was 1.6 to 1.8 times too high for five of nine films with much La or Zr, and only 0.4 to 0.6 of the four highest measured constants, those of Nb₂O₅, SrTa₂O₆, LaLuO₃ and a bismuth borate.", "electronic_dielectric_constant": 4.52, "static_dielectric_constant": 14.5, "mean_born_charges_e": {"In": 3.19, "O": -2.12, "Zn": 2.12}}, "notes_on_the_results": {"remarks": ["1 of the 6 melts showed Bragg peaks at first, and ended amorphous only when cooled again, faster."]}, "run_times": ["r²SCAN+rVV10 relaxation, perturbation theory with a field and Allen–Feldman sums in our DFT code, 6 runs (96 to 103 atoms): 517 to 717 s each on 16 vCPUs (AMD EPYC)."]}